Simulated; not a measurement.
{"formula": "Cu2ZnSiSe4", "space_group": "Pmn2_1", "property": "Seebeck coefficient against doping and temperature", "of": {"carriers": "holes"}, "method": {"name": "Boltzmann equation at a constant relaxation time, on r²SCAN's bands with spin–orbit coupling", "program": "The DFT code and BoltzTraP2 26.3.1", "known_error": "In our tests on 18 doped crystals with gaps under 1 eV in r²SCAN, it missed 76 measured coefficients by 24 μV/K in the median, and nine in ten by under 100."}, "notes": ["BoltzTraP2 interpolated the bands from 129 k-points that symmetry leaves distinct, and misses further points near the edges by about 1 meV.", "Each mass is that of one parabolic band with as many holes and the same conductivity or Seebeck coefficient. Those are of the holes alone, and count the undoped crystal's own among them.", "The values without an axis are for grains of all orientations side by side.", "While one sign of carrier conducts, the coefficient depends on how the relaxation time changes with energy, and not on its length. The second set of values has scattering in proportion to the density of states, which in doped crystals missed measurements by more, nearly always falling short, and sometimes had the wrong sign.", "Doping only moves the Fermi level in the static crystal's bands, which is crude at 10²¹ per cm³. Phonon drag and polarons are left out, and whether the crystal can be so doped or so heated isn't calculated.", "The remaining notes are on the crystal's structure and ground state.", "r²SCAN puts Cu's and Ag's filled d levels too high, so such a compound's gap is typically 0.6 to 1.1 eV too narrow, and can close."], "caution": "Some of these results are doubtful; see the notes after them.", "structure": {"cell": {"a": 7.738, "b": 6.772, "c": 6.452}, "sites": [["Cu", "4b", 0.2478, 0.1732, 0], ["Zn", "2a", 0, 0.3484, 0.4898], ["Si", "2a", 0, 0.6687, 0.9899], ["Se", "2a", 0, 0.3493, 0.8726], ["Se", "2a", 0, 0.6813, 0.3471], ["Se", "4b", 0.2399, 0.8369, 0.8703]], "relaxed_in": "r²SCAN", "starting_structure": "a calculated one from the Materials Project"}, "values": {"net_doping_per_cm3": [1e+18, 1e+19, 1e+20, 1e+21], "seebeck_coefficient_microvolt_per_K": {"300 K": [473, 280, 120, 55], "600 K": [594, 398, 217, 106], "900 K": [560, 480, 293, 146]}, "seebeck_coefficient_with_scattering_by_density_of_states_microvolt_per_K": {"300 K": [399, 209, 60, 4], "600 K": [504, 310, 129, 21], "900 K": [-238, 354, 188, 47]}, "seebeck_coefficient_by_axis_microvolt_per_K": {"a": {"300 K": [465, 272, 112, 52], "600 K": [584, 387, 207, 99], "900 K": [590, 469, 281, 135]}, "b": {"300 K": [493, 300, 131, 61], "600 K": [606, 409, 224, 124], "900 K": [472, 496, 310, 170]}, "c": {"300 K": [499, 306, 143, 58], "600 K": [626, 429, 245, 112], "900 K": [537, 506, 316, 155]}}, "conductivity_over_relaxation_time_1e18_per_ohm_m_s": {"300 K": [0.04, 0.39, 3.2, 20], "600 K": [0.03, 0.29, 2.7, 19], "900 K": [0.026, 0.24, 2.3, 18]}, "conductivity_over_relaxation_time_by_axis_1e18_per_ohm_m_s": {"a": {"300 K": [0.088, 0.85, 6.6, 37], "600 K": [0.06, 0.6, 5.3, 35], "900 K": [0.049, 0.45, 4.3, 32]}, "b": {"300 K": [0.014, 0.14, 1.3, 7.8], "600 K": [0.012, 0.12, 1.1, 8.3], "900 K": [0.012, 0.1, 0.96, 8.3]}, "c": {"300 K": [0.018, 0.18, 1.7, 16], "600 K": [0.017, 0.17, 1.6, 15], "900 K": [0.018, 0.15, 1.5, 14]}}, "undoped_seebeck_coefficient_microvolt_per_K": {"600 K": -543, "900 K": -384}, "undoped_seebeck_coefficient_with_scattering_by_density_of_states_microvolt_per_K": {"600 K": -759, "900 K": -503}, "undoped_seebeck_coefficient_by_axis_microvolt_per_K": {"a": {"600 K": -374, "900 K": -297}, "b": {"600 K": -691, "900 K": -476}, "c": {"600 K": -651, "900 K": -428}}, "undoped_conductivity_over_relaxation_time_1e18_per_ohm_m_s": {"600 K": 0.00057, "900 K": 0.02}, "undoped_conductivity_over_relaxation_time_by_axis_1e18_per_ohm_m_s": {"a": {"600 K": 0.00074, "900 K": 0.026}, "b": {"600 K": 0.00046, "900 K": 0.016}, "c": {"600 K": 0.00053, "900 K": 0.018}}, "undoped_carriers_of_each_sign_per_cm3": {"600 K": 3000000000000000.0, "900 K": 1.2e+17}, "fermi_level_below_the_valence_band_top_eV": {"300 K": [-0.08, -0.02, 0.07, 0.25], "600 K": [-0.23, -0.1, 0.03, 0.23], "900 K": [-0.4, -0.23, -0.04, 0.2]}, "conductivity_mass_in_electron_masses": {"300 K": [0.71, 0.73, 0.88, 1.4], "600 K": [0.95, 0.96, 1.0, 1.4], "900 K": [1.2, 1.2, 1.3, 1.6]}, "seebeck_mass_in_electron_masses": {"300 K": [0.85, 0.87, 0.97, 1.8], "600 K": [1.1, 1.1, 1.2, 1.9], "900 K": [1.4, 1.4, 1.5, 2.0]}, "highest_power_factor_over_relaxation_time_1e10_W_per_m_K2_s": {"300 K": 6.0, "600 K": 22, "900 K": 38}, "doping_at_that_power_factor_per_cm3": {"300 K": 1e+21, "600 K": 1e+21, "900 K": 1e+21}, "seebeck_coefficient_at_that_power_factor_microvolt_per_K": {"300 K": 55, "600 K": 106, "900 K": 146}, "with_a_coefficient_of_at_least_100_microvolt_per_K": {"highest_power_factor_over_relaxation_time_1e10_W_per_m_K2_s": {"300 K": 4.6}, "doping_at_that_power_factor_per_cm3": {"300 K": 8e+19}, "seebeck_coefficient_at_that_power_factor_microvolt_per_K": {"300 K": 135}}, "gap_of_these_bands_eV": 0.9}, "ground_state": {"method": "r²SCAN", "program": "dft", "energy_above_hull_meV_per_atom": 4, "magnetic_order": "none"}, "notes_on_the_results": {"notes": ["The undoped crystal's own electrons and holes change the coefficient by 10 μV/K or more up to 10¹⁸ per cm³ at 900 K, and the second set's often at heavier doping and lower temperature too. Those values hang on the gap, and on giving electrons and holes the same relaxation time. r²SCAN usually makes a gap too narrow. HSE06 gives these bands a gap of 1.64 eV.", "The bands have a gap of 0.90 eV, against a gap of 0.92 eV without spin–orbit coupling.", "Within 0.3 eV of their top, the valence bands have maxima at Γ (one valley), at Γ (one valley, 0.22 eV lower) and at Γ (one valley, 0.24 eV lower).", "The undoped values hang on the gap, and the coefficient above all on the assumption that electrons and holes have the same relaxation time. At 600 K they hold only for a perfect crystal, since a real one's defects can outnumber so few carriers. At 300 K the gap is too wide for the sums to give them.", "The highest power factor is sought among the dopings of 10¹⁷ to 10²¹ per cm³ that give the coefficient the carriers' own sign, and leave the Fermi level within 0.5 eV of the gap. At 300, 600 and 900 K it is still rising at one of those limits. At 300 K its coefficient is under 100 μV/K in size, so the carriers' own conduction of heat would leave a poor thermoelectric."]}, "run_times": {"this_property": ["r²SCAN+SOC single point with band energies, 4 runs (16 atoms, 54 k-points): from 36 s (bands at 9 k-points) to 1.7 min (bands at 76 k-points) on 16 vCPUs (AMD EPYC), summing to 4.2 min.", "BoltzTraP2, band interpolation and Boltzmann transport (16 atoms, 22 bands, 129 irreducible k-points): 10 s on 4 vCPUs (AMD EPYC).", "BoltzTraP2, band interpolation and search for valleys (16 atoms, 22 bands, 129 irreducible k-points): 6 s on 4 vCPUs (AMD EPYC).", "Together these used 68 vCPU-minutes."]}}